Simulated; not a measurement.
{"material": "amorphous Si₀.₈Nd₀.₂O₁.₉ on GaN", "family": "amorphous insulators on GaN and silicon carbide", "design": {"channel": "GaN", "host": "Si", "guest": "Nd", "share": 0.2, "nitrogen": 0}, "what": "one cell of amorphous Si₀.₈Nd₀.₂O₁.₉", "formula": "Nd8O76Si32", "method": "Quenched from the melt with the learned potential PET-MAD, which also gave the vibrations, and relaxed with its cell in r²SCAN (our DFT code). The gap with vibrations is from one snapshot, so its difference from the gap at rest is noisy. A gap is at Γ. It passes over one filled level for every 20 anions, and up to as many empty ones that are spread over fewer than ten atoms. The optical permittivity is from r²SCAN in VASP.", "check_against_measurements": {"summary": "Barriers for holes were compared with 18 photoemission values from three groups, mostly of simple oxides on GaN. A change of insulator within one group's values was 0.63 eV off, against 1.03 eV for predicting no change, but among the metal oxides alone it was hardly better than predicting no change. Barriers for electrons failed the same check (1.6 eV off, no better than no change), and oxynitrides, the interface's own dipole and the other properties are unchecked.", "properties": {"barrier for holes": {"bar": "missed, with an error in a change of 0.63 eV, where 0.5 was allowed and predicting no change gives 1.03", "least_change_taken_as_resolved": "0.65 eV"}}, "failed": {"barrier for electrons": "an error in a change of 1.63 eV, against a bar of 0.50 and 1.60 for predicting no change"}}, "known_limit": "Against 12 measured cases on GaN and SiC, ten of this method's conduction edges were within about 0.8 eV, as often high as low. MgO's was about 3 eV too low, and that of an oxide of Al and Ti 1.5 eV too high. So a change in the barrier for electrons between insulators was no better than predicting none. Where our DFT code holds a lanthanide's 4f shell in the core, it uses pslibrary's PAW files with an added f projector. That projector was set by agreement with VASP, so a repeat in VASP isn't wholly independent.", "caveats": ["The learned potential treated Nd as La. DFT has Nd with its 4f shell in the core, so the edges leave out any 4f levels.", "By our own rule, a cell is partly crystallised if its cations' strongest Bragg peak is over half a perfect crystal's. Glassy ones have 0.15 to 0.4 of it, and some lie between.", "The hybrid's gaps of these glasses can miss those of real films by about 2 eV either way. Silica's is 9.9 eV against a measured 8.9 (Afanas'ev and Stesmans, 2000), and MgO's barriers on GaN are 2.3 eV for holes and 0.1 for electrons, against a measured 1.2 and 2.8 (Supardan and colleagues, 2019)."], "quench_ps": 13.8, "partly_crystallised": false, "density_g_cm3": 3.196, "optical_permittivity_zz": 2.484, "gap_ev": {"r2scan": 4.734, "hse06": 5.801, "dielectric_dependent_pbe0": 8.04, "dielectric_dependent_pbe0_with_vibrations": 7.588}, "cations": {"Nd": {"anions_around": 5.625, "median_bond_angstrom": 2.415}, "Si": {"anions_around": 4.0, "median_bond_angstrom": 1.627}}, "largest_force_left_ev_angstrom": 0.042, "structure_from_learned_potential": {"lattice_angstrom": [[11.971, 0.0, 0.0], [0.0, 11.971, 0.0], [0.0, 0.0, 11.971]], "sites_fractional": [["O", 0.0136, 0.381, 0.9938], ["O", 0.2291, 0.9983, 0.4199], ["O", 0.8064, 0.8647, 0.2362], ["O", 0.4079, 0.643, 0.3067], ["O", 0.2877, 0.5582, 0.7328], ["O", 0.915, 0.3413, 0.4017], ["O", 0.4925, 0.0807, 0.0705], ["Si", 0.1464, 0.1031, 0.4055], ["O", 0.7034, 0.7372, 0.5938], ["O", 0.9246, 0.9815, 0.0491], ["O", 0.5459, 0.3185, 0.6247], ["O", 0.9222, 0.6895, 0.7212], ["O", 0.4168, 0.2919, 0.1007], ["O", 0.3225, 0.9167, 0.6047], ["Si", 0.2456, 0.5689, 0.0135], ["O", 0.6485, 0.6017, 0.9732], ["Si", 0.3465, 0.9582, 0.4769], ["Si", 0.2761, 0.8133, 0.6746], ["O", 0.1075, 0.5451, 0.5921], ["O", 0.1394, 0.8551, 0.9644], ["O", 0.3227, 0.7864, 0.1644], ["Si", 0.5009, 0.5449, 0.3032], ["Si", 0.2186, 0.1966, 0.1921], ["Si", 0.6395, 0.6397, 0.1051], ["Si", 0.4228, 0.3075, 0.2363], ["O", 0.9386, 0.1825, 0.9752], ["Si", 0.302, 0.6724, 0.2265], ["O", 0.9086, 0.2922, 0.1704], ["O", 0.3986, 0.8672, 0.3996], ["Nd", 0.486, 0.8763, 0.2325], ["Si", 0.1433, 0.337, 0.9892], ["Si", 0.8439, 0.5972, 0.2493], ["O", 0.2869, 0.1161, 0.107], ["O", 0.9043, 0.1181, 0.6661], ["O", 0.5734, 0.5582, 0.1868], ["O", 0.9754, 0.3554, 0.6042], ["Nd", 0.9638, 0.9659, 0.276], ["O", 0.5803, 0.0191, 0.3311], ["O", 0.2483, 0.028, 0.8792], ["O", 0.32, 0.4945, 0.5306], ["Si", 0.5607, 0.0445, 0.4587], ["O", 0.6293, 0.1547, 0.4991], ["Nd", 0.9297, 0.6972, 0.5485], ["O", 0.1714, 0.8653, 0.7478], ["O", 0.8129, 0.4678, 0.2613], ["Nd", 0.0761, 0.1692, 0.6423], ["O", 0.1687, 0.2397, 0.8972], ["O", 0.5026, 0.5768, 0.7972], ["O", 0.8421, 0.5161, 0.5315], ["Si", 0.2698, 0.1584, 0.845], ["Si", 0.2439, 0.5761, 0.6022], ["Si", 0.8486, 0.3403, 0.2839], ["Nd", 0.7809, 0.8437, 0.0346], ["O", 0.7123, 0.5278, 0.7782], ["O", 0.038, 0.0174, 0.8534], ["O", 0.2226, 0.4428, 0.97], ["O", 0.7547, 0.3245, 0.5663], ["Si", 0.796, 0.0638, 0.7204], ["O", 0.0253, 0.4679, 0.7845], ["O", 0.0217, 0.0645, 0.4381], ["Si", 0.15, 0.9383, 0.8608], ["Si", 0.0667, 0.7584, 0.0224], ["O", 0.6883, 0.1166, 0.1513], ["O", 0.6055, 0.7672, 0.0995], ["O", 0.6185, 0.7769, 0.3334], ["O", 0.1751, 0.3485, 0.6655], ["Si", 0.3756, 0.6295, 0.8061], ["Nd", 0.8972, 0.5764, 0.8587], ["O", 0.7766, 0.6384, 0.1375], ["O", 0.5753, 0.5337, 0.4123], ["O", 0.9783, 0.6115, 0.2399], ["O", 0.6452, 0.3269, 0.1259], ["O", 0.7699, 0.9405, 0.6668], ["Si", 0.3956, 0.1695, 0.0441], ["O", 0.4303, 0.4297, 0.2846], ["Nd", 0.3463, 0.3026, 0.5719], ["O", 0.9439, 0.7409, 0.9721], ["Si", 0.932, 0.0528, 0.9352], ["O", 0.3406, 0.6241, 0.9353], ["O", 0.5907, 0.4032, 0.9184], ["Si", 0.6246, 0.0854, 0.0332], ["O", 0.8082, 0.6748, 0.3549], ["O", 0.0154, 0.7983, 0.3643], ["O", 0.7927, 0.8697, 0.4542], ["O", 0.1568, 0.2879, 0.1158], ["O", 0.1324, 0.1244, 0.2672], ["Si", 0.6518, 0.2377, 0.6033], ["O", 0.4272, 0.0707, 0.4909], ["O", 0.6942, 0.1551, 0.7053], ["Si", 0.8689, 0.384, 0.5242], ["O", 0.6439, 0.1939, 0.9527], ["Si", 0.7076, 0.8698, 0.568], ["O", 0.289, 0.5656, 0.1397], ["O", 0.2763, 0.1677, 0.7133], ["O", 0.3698, 0.757, 0.7578], ["O", 0.0594, 0.7951, 0.1557], ["O", 0.7443, 0.2588, 0.3087], ["Si", 0.6669, 0.3209, 0.9923], ["Si", 0.0731, 0.4337, 0.6667], ["Si", 0.7459, 0.8004, 0.3415], ["Si", 0.6484, 0.2265, 0.2209], ["O", 0.5958, 0.9383, 0.5396], ["Nd", 0.6439, 0.5478, 0.5819], ["O", 0.1878, 0.2053, 0.4812], ["O", 0.8001, 0.3555, 0.9796], ["O", 0.6549, 0.9684, 0.9851], ["O", 0.1288, 0.6384, 0.0058], ["O", 0.527, 0.2331, 0.2795], ["O", 0.3817, 0.1925, 0.913], ["Si", 0.6115, 0.5269, 0.8655], ["Si", 0.0629, 0.7159, 0.2695], ["O", 0.1845, 0.6685, 0.2981], ["O", 0.3056, 0.2531, 0.2806], ["Si", 0.9126, 0.3, 0.0339], ["O", 0.8244, 0.0372, 0.8534], ["O", 0.236, 0.7135, 0.5902]]}, "structure_after_r2scan": {"lattice_angstrom": [[12.111, 0.145, -0.286], [0.145, 11.831, -0.182], [-0.286, -0.182, 11.864]], "sites_fractional": [["O", 0.0115, 0.3829, 0.9911], ["O", 0.2491, 0.9991, 0.4037], ["O", 0.8181, 0.878, 0.2627], ["O", 0.4139, 0.6429, 0.3041], ["O", 0.2917, 0.5515, 0.7197], ["O", 0.9108, 0.343, 0.4137], ["O", 0.4917, 0.0612, 0.0364], ["Si", 0.167, 0.1069, 0.3903], ["O", 0.6825, 0.7503, 0.6157], ["O", 0.9191, 0.9782, 0.0621], ["O", 0.5372, 0.3271, 0.6278], ["O", 0.9214, 0.711, 0.7149], ["O", 0.4246, 0.2773, 0.0854], ["O", 0.2953, 0.9203, 0.6088], ["Si", 0.2386, 0.5658, 0.0049], ["O", 0.6484, 0.6062, 0.9792], ["Si", 0.3496, 0.9554, 0.4913], ["Si", 0.2609, 0.8101, 0.6718], ["O", 0.0993, 0.5429, 0.5885], ["O", 0.1337, 0.8433, 0.9674], ["O", 0.3113, 0.7922, 0.1817], ["Si", 0.505, 0.5394, 0.2992], ["Si", 0.2294, 0.191, 0.1771], ["Si", 0.639, 0.6447, 0.1121], ["Si", 0.4319, 0.3006, 0.2223], ["O", 0.9664, 0.1747, 0.0087], ["Si", 0.301, 0.6696, 0.2272], ["O", 0.9201, 0.3115, 0.1777], ["O", 0.4117, 0.8534, 0.4342], ["Nd", 0.4817, 0.8578, 0.2601], ["Si", 0.1391, 0.3354, 0.9808], ["Si", 0.847, 0.5979, 0.2591], ["O", 0.2914, 0.1071, 0.0888], ["O", 0.9116, 0.117, 0.6672], ["O", 0.5771, 0.5602, 0.1875], ["O", 0.9651, 0.3613, 0.6194], ["Nd", 0.9872, 0.9599, 0.2669], ["O", 0.5456, 0.0228, 0.3343], ["O", 0.2302, 0.0173, 0.8727], ["O", 0.302, 0.4813, 0.5151], ["Si", 0.5533, 0.0528, 0.465], ["O", 0.6192, 0.1693, 0.4931], ["Nd", 0.9555, 0.6961, 0.5436], ["O", 0.1543, 0.8487, 0.7463], ["O", 0.8064, 0.4722, 0.2749], ["Nd", 0.0674, 0.1791, 0.6091], ["O", 0.1536, 0.2344, 0.8862], ["O", 0.4978, 0.5801, 0.8043], ["O", 0.8428, 0.5291, 0.5407], ["Si", 0.2473, 0.1462, 0.833], ["Si", 0.2364, 0.5689, 0.5912], ["Si", 0.8505, 0.3431, 0.2881], ["Nd", 0.7784, 0.8455, 0.0633], ["O", 0.7094, 0.5386, 0.78], ["O", 0.0204, 0.9976, 0.8649], ["O", 0.2199, 0.4374, 0.9593], ["O", 0.7435, 0.3432, 0.5641], ["Si", 0.8034, 0.082, 0.7279], ["O", 0.0342, 0.4896, 0.7907], ["O", 0.0443, 0.0712, 0.4253], ["Si", 0.1349, 0.925, 0.8614], ["Si", 0.0586, 0.7528, 0.0242], ["O", 0.6812, 0.1051, 0.1388], ["O", 0.6029, 0.7745, 0.1142], ["O", 0.6368, 0.7828, 0.3486], ["O", 0.1696, 0.3495, 0.6657], ["Si", 0.3701, 0.6291, 0.8029], ["Nd", 0.8927, 0.596, 0.843], ["O", 0.7757, 0.6457, 0.1499], ["O", 0.5778, 0.5272, 0.412], ["O", 0.9797, 0.604, 0.2458], ["O", 0.6542, 0.3241, 0.1164], ["O", 0.7704, 0.9521, 0.6918], ["Si", 0.3954, 0.1559, 0.0233], ["O", 0.4336, 0.4283, 0.2647], ["Nd", 0.3405, 0.3002, 0.583], ["O", 0.9311, 0.7413, 0.9802], ["Si", 0.9314, 0.0538, 0.9505], ["O", 0.3238, 0.6267, 0.927], ["O", 0.6004, 0.4033, 0.9096], ["Si", 0.6224, 0.0733, 0.0124], ["O", 0.826, 0.6805, 0.3682], ["O", 0.0294, 0.7947, 0.3708], ["O", 0.8072, 0.8605, 0.4877], ["O", 0.1665, 0.2886, 0.1072], ["O", 0.1455, 0.1213, 0.2513], ["Si", 0.6463, 0.2529, 0.6011], ["O", 0.4268, 0.0695, 0.517], ["O", 0.7035, 0.1757, 0.701], ["Si", 0.8611, 0.3936, 0.5323], ["O", 0.633, 0.1875, 0.9401], ["Si", 0.7128, 0.8775, 0.5895], ["O", 0.2921, 0.5679, 0.1305], ["O", 0.2443, 0.151, 0.6992], ["O", 0.3599, 0.7563, 0.754], ["O", 0.058, 0.7873, 0.1611], ["O", 0.7577, 0.249, 0.2968], ["Si", 0.6717, 0.3119, 0.9817], ["Si", 0.0705, 0.4389, 0.6744], ["Si", 0.7619, 0.8084, 0.3628], ["Si", 0.6562, 0.2231, 0.2081], ["O", 0.6125, 0.9548, 0.5407], ["Nd", 0.6522, 0.5677, 0.5821], ["O", 0.2026, 0.214, 0.4662], ["O", 0.8048, 0.3333, 0.9744], ["O", 0.6709, 0.959, 0.964], ["O", 0.1174, 0.6298, 0.0049], ["O", 0.5418, 0.2356, 0.27], ["O", 0.3651, 0.1821, 0.8929], ["Si", 0.6123, 0.531, 0.8667], ["Si", 0.0678, 0.7062, 0.2741], ["O", 0.1886, 0.6531, 0.2979], ["O", 0.3214, 0.2435, 0.267], ["Si", 0.9216, 0.2999, 0.0399], ["O", 0.8266, 0.0806, 0.8659], ["O", 0.2236, 0.7082, 0.5807]]}, "run_times": ["r²SCAN and HSE06 on the channel's crystal in our DFT code (4 atoms): 11 s on 16 vCPUs (Intel Xeon).", "melt, quench and vibrations of the glass with PET-MAD, 6 runs (116 atoms): 2,160 to 2,812 s each on 4 vCPUs (AMD EPYC).", "r²SCAN relaxation of the glass in our DFT code, 6 runs (116 atoms): 204 to 504 s each on 16 vCPUs (AMD EPYC, Intel Xeon).", "levels of the glass in our DFT code, once with HSE06 and twice with dielectric-dependent PBE0, 6 runs (116 atoms): 212 to 333 s each on 16 vCPUs (AMD EPYC).", "melt and quench of the insulator on the channel with PET-MAD, 10 runs (293 atoms): 1,162 to 1,836 s each on 16 vCPUs (AMD EPYC).", "r²SCAN relaxation of the stack in our DFT code, 10 runs (383 atoms): 676 to 1,951 s each on 16 vCPUs (Intel Xeon)."]}